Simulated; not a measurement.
{"formula": "Li3Tl3PdO8", "space_group": "R-3m", "property": "electric field gradients and quadrupole couplings", "method": {"name": "r²SCAN", "program": "dft", "known_error": "In our tests on 74 crystals, 83 quadrupole couplings of various elements lay typically 10% from the measured ones, and within 25% four times in five, though small ones can be far off."}, "notes": ["The gradients are for atoms at rest. Vzz is the tensor's principal value of largest size. A coupling is the size of eQVzz/h, for the isotope's tabulated quadrupole moment Q (Stone, IAEA, INDC(NDS)-0833, 2021). A site's number counts its element's sites in the structure's order.", "Spin–orbit coupling is left out, which can move the gradients at and beside Tl. In our tests it moved some heavy elements' by next to nothing, and Bi's in Bi₂Se₃ by over half.", "We haven't compared a gradient at Tl with measurement, so the known error doesn't cover it.", "The remaining notes are on the crystal's structure and ground state.", "In our tests on compounds of Rh, Ir, Pd, Pt or Au with oxygen or a halogen, the gap in r²SCAN was typically 30 to 50% narrower than HSE06's, which may itself be too wide."], "caution": "Some of these results are doubtful; see the notes after them.", "values": {"sites": {"Li": {"Vzz_1e21_V_per_m2": 0.118, "asymmetry": 0.91, "Vzz_axis": "at 66° to its shortest bond (to O)", "isotope": "7Li", "quadrupole_coupling_size_MHz": 0.114, "highest_NQR_line_MHz": 0.064}, "Tl": {"Vzz_1e21_V_per_m2": 20.7, "asymmetry": 0.01}, "Pd": {"Vzz_1e21_V_per_m2": null}, "O1": {"Vzz_1e21_V_per_m2": -2.07, "asymmetry": 0.0, "isotope": "17O", "quadrupole_coupling_size_MHz": 1.28, "highest_NQR_line_MHz": 0.385}, "O2": {"Vzz_1e21_V_per_m2": 7.54, "asymmetry": 0.34, "isotope": "17O", "quadrupole_coupling_size_MHz": 4.67, "highest_NQR_line_MHz": 1.37}}}, "structure": {"cell": {"a": 6.542, "c": 14.771}, "sites": [["Li", "9d", 0.5, 0, 0.5], ["Tl", "9e", 0.5, 0, 0], ["Pd", "3a", 0, 0, 0], ["O", "6c", 0, 0, 0.2496], ["O", "18h", 0.1459, 0.8541, 0.0769]], "relaxed_in": "r²SCAN", "starting_structure": "a guess, made by putting other elements into a known structure and scaling its cell"}, "ground_state": {"method": "r²SCAN", "program": "dft", "energy_above_hull_meV_per_atom": 50, "magnetic_order": "none"}, "notes_on_the_results": {"notes": ["In 10²¹ V/m², Vzz comes out as −1.16 (asymmetry 0.00) at Pd. That isn't given as a value, since it's what is left of large parts that cancel, on which our codes have disagreed.", "Where the asymmetry is near 1, Vzz's sign and axis say little."]}, "run_times": {"this_property": ["r²SCAN single point with electric field gradients (15 atoms, 6×6×6 k-mesh): 18 s on 4 vCPUs (Intel Xeon)."]}}